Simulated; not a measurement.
{"formula": "Rh2NbGa", "space_group": "I4/mmm", "property": "relaxed structure and formation energy", "method": {"name": "r²SCAN", "program": "dft", "known_error": "On alloys and other crystals with few anions or none in our tests, it missed measured formation enthalpies by 0.05 eV per atom and volumes by 1.5% on average. Its competing phases and elements may have used one too. Put on one zero, their energies agreed within 0.13 meV per atom in nine of ten, but about one magnetic run in fifty ended in another state."}, "notes": ["A learned potential took the relaxation's first steps, and DFT finished it. No distortion of lower symmetry was looked for, except any that an order of spins or orbitals brings, so the crystal may be unstable against one.", "The hull is built from a list of measured and predicted phases of these elements, in the same method. Most of those were relaxed by a learned potential and then loosely by DFT, which in a few left the potential's cell as it was.", "In our tests the cohesive energies of 22 transition metals missed by 0.4 eV per atom on average, and a compound carries its elements' errors in proportion.", "The states at the Fermi level are averaged over about 0.1 eV.", "The formation energy is relative to fcc Rh, bcc Nb and α-Ga."], "values": {"formation_energy_eV_per_atom": -0.687, "energy_above_hull_meV_per_atom": 0, "cohesive_energy_eV_per_atom": 5.73, "band_gap_eV": 0.0, "states_at_fermi_level_per_eV_per_atom": 0.35, "unenhanced_sommerfeld_coefficient_mJ_per_K2_per_mol_of_atoms": 0.82, "density_g_per_cm3": 10.4, "volume_Å3_per_atom": 14.71, "magnetic_order": "none", "dimensions_of_bonding": 3, "is_polar": false, "nearest_neighbours_Å": {"Rh–Ga": 2.72, "Rh–Nb": 2.72}, "neighbours": {"Rh": "4 Nb at 2.72 Å, 4 Ga at 2.72 Å and 4 Rh at 2.83 Å [cuboctahedron]", "Nb": "8 Rh at 2.72 Å and 4 Ga at 2.83 Å [cuboctahedron]", "Ga": "8 Rh at 2.72 Å and 4 Nb at 2.83 Å [cuboctahedron]"}, "lowest_mixture_of_other_formulas": [{"formula": "Nb2Rh5Ga", "space_group": "Pbam", "share_of_atoms": 0.4, "formation_energy_eV_per_atom": -0.647, "structure_is_from": "Alexandria"}, {"formula": "NbRh3Ga2", "space_group": "P4/mmm", "share_of_atoms": 0.3, "formation_energy_eV_per_atom": -0.688, "structure_is_from": "Alexandria"}, {"formula": "NbRhGa", "space_group": "P6_3/mmc", "share_of_atoms": 0.3, "formation_energy_eV_per_atom": -0.63, "structure_is_from": "OQMD"}], "energy_above_that_mixture_meV_per_atom": -33}, "structure": {"cell": {"a": 4.003, "c": 7.343}, "sites": [["Rh", "4d", 0, 0.5, 0.25], ["Nb", "2a", 0, 0, 0], ["Ga", "2b", 0, 0, 0.5]], "relaxed_in": "r²SCAN", "before_relaxation": {"source": "a calculated one from the Alexandria database", "space_group": "I4/mmm", "cell": {"a": 4.04, "c": 7.409}, "sites": [["Rh", "4d", 0, 0.5, 0.25], ["Nb", "2a", 0, 0, 0], ["Ga", "2b", 0, 0, 0.5]]}}, "notes_on_the_results": {"notes": ["Learned potentials relaxed some other structures of this formula and put them higher, and DFT didn't calculate them. The nearest is in space group Fm-3m, and is estimated to lie about 120 meV per atom higher.", "The relaxed crystal is itself among the listed phases, one from Alexandria.", "No lower state came from starting with parallel or opposed spins."]}, "run_times": {"relaxation_and_ground_state": ["The learned potential PET-MAD, first guess at the structure, which DFT may not use (4 atoms): 11 s on 4 vCPUs (Intel Xeon).", "r²SCAN single point, 8 runs: from 6 s (4 atoms, 600 k-points, light settings) to 14 s (8 atoms, 300 k-points, spin-polarised, light settings) on 4 vCPUs (AMD EPYC), summing to 78 s.", "r²SCAN relaxation (4 atoms, 9×9×9 k-mesh, 5 steps): 6 s on 4 vCPUs (AMD EPYC).", "r²SCAN relaxation (4 atoms, 3,456 k-points, 4 steps): 7 s on 16 vCPUs (AMD EPYC).", "r²SCAN single point with band energies (4 atoms, 800 k-points, bands at 301 k-points): 15 s on 4 vCPUs (AMD EPYC).", "Together these used 9.2 vCPU-minutes."]}}